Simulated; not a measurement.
{"step": "Ir(EtCp)(chd)* + O* → Ir(cyclo[C(CHCH3)CHCHCHCH])(chd)* + OH*", "covered_by": "O*, 12 in the cell, or 7.4 a nm²", "abbreviations": {"EtCp": "ethylcyclopentadienyl, C7H9", "chd": "1,3-cyclohexadiene, C6H8"}, "face": "Ir(111)", "about": "Part of a network of reactions for the thermal atomic layer deposition of Ir on itself. The slab was cut from the crystal at rev-vdW-DF2's lattice (a = 3.859 Å), and is 11.1 Å thick, with its lowest 67% of atoms held. In rev-vdW-DF2's tests of this slab with Cl, CO and an adatom, a finer k-mesh than the energies' moved an energy of adsorption by up to 0.02 eV (1.0%), a wider cell (where the site was the same) by 0.05 eV (2.3%), and more held layers by 0.06 eV (2.9%), where the percentages are of those energies' mean size.", "method": "Plane-wave PAW DFT in our DFT code. rev-vdW-DF2 made the structures and vibrations, from starts that learned potentials proposed, and r²SCAN+rVV10, optB88-vdW and RPBE are single points on those structures. optB88-vdW is close kin to rev-vdW-DF2, so their agreement shows little. RPBE has no dispersion, so it binds large fragments too weakly, to the slab and to each other. A star marks what is adsorbed. Energies are electronic, with no zero-point energy unless they say so. PET-MAD ran with D3 dispersion. The slab is Ir150, with its lowest 100 atoms held, in a cell of 1.61 nm² by 35 Å, with a dipole correction. Its k-mesh is 2×2 shifted for structures and 3×3 shifted for energies, which are extrapolated from a Gaussian smearing of 0.2 eV. Each energy had a search for lower electronic states. rev-vdW-DF2's also tested for a magnet, and the other methods have spin only where it found one. In a bond or a structure the slab's atoms are marked (s) and the layer's (l), and z is from the slab's highest atom under the layer alone. Atoms count as bonded within 1.22 times the sum of their covalent radii plus 0.1 Å, and hollows of different stacking aren't told apart. Wavenumbers are with the slab held still, so by the reduced mass the stretch of a bond to one of its atoms is too low, by up to about half where that atom is much the lighter. The layer is held still too, so the stretch of a heavy atom's bond to one of its light atoms can be several times too low. The layer's copies are spectators, and whatever the equation names is added to them. Every structure has that same count, which stay whole on the slab but are arranged anew, and its energy is taken against the layer alone, as its own search arranged it, which needn't be the lowest way. What is added can squeeze the spectators into the rest of a small cell, which can cost more than on a wide face at this coverage. Only a metal atom that is added, bare or in a complex, may bond to spectators, and not if one of its ligands is their like. Any other bond to one counts as another species, and so as another step. Whether such a layer would form, or last at a process's temperature, isn't tested here. Each reactant and product is at its lowest found, in a cell of its own with the whole layer. But Ir(EtCp)(chd)* was sought by landing the free molecule, so a lower form may lie behind a barrier. A path may pass through such a form, and the values still count from the given one.", "the_layer_alone_in_rev-vdW-DF2": {"copies_by_their_bonds": {"O to 3 Ir": 12}}, "search": "The learned potential PET-MAD began 18 scans and 40 guesses with the bonds half made, tried tops in 64 further arrangements of the spectators, and refined the lowest. DFT tried 3 of its lowest paths, and a lower one may exist. Moves between sites, of the spectators too, are taken to be faster than the step.", "known_errors": ["Against 15 barriers of small molecules on Ru, Rh, Ir and NiAl, derived from measurements (three are those of functionals that match molecular beams, one of them RPBE), the mean absolute error was 0.41 eV (46% of the mean size) in rev-vdW-DF2, 0.50 (55%) in r²SCAN+rVV10, 0.35 (39%) in optB88-vdW and 0.16 (18%) in RPBE. On average rev-vdW-DF2 put the 7 from the gas 0.56 eV (77%) too low, the 5 splittings on the surface 0.29 eV (31%) too low and the 3 recombinations 0.28 eV (22%) too high. In rev-vdW-DF2, 29 differences between them of over 0.2 eV (0.87 on average) were 58% off, and 86% had the right sign. So rev-vdW-DF2 missed our pass mark (0.2 eV and 25%, with differences under 50% off and 85% right in sign). RPBE met it. Trends between faces are barely tested. No measured case had a halogen, a precursor or a large ligand, or was on Mo or a silicide.", "In all 26 whole reactions that were checked against tabulated enthalpies (of metal halides, carbonyls and RuO₄), all four methods put the way from the gaseous precursor to the film too far uphill, by a mean 1.6 to 1.9 eV a molecule (47% to 57% of the mean size). Their spread doesn't show this error, and how it's shared among the steps is unknown.", "That check is of clean faces. Among spectators only two values were checked, water's binding among O on Ru and CO's barrier to burning among O on Rh (with 0.44 of a layer, against the measured 0.5), and the mean absolute error was 0.18 eV (20% of the mean size) in rev-vdW-DF2, 0.33 (37%) in r²SCAN+rVV10, 0.18 (21%) in optB88-vdW and 0.27 (30%) in RPBE. These are too few for a pass.", "A lower arrangement may exist. A fragment that is no step's reactant has seldom had such a start.", "Of 161 random states and tops on covered faces, a search twice as long from another seed found one lower by over 0.1 eV for 29 (18%), by 1.12 eV at most, and only a higher one for 25. It found one for 1 of the 2 that had none.", "In 14 random cases with no spin in the narrower cells, VASP's r²SCAN+rVV10 gave the saddles' heights over their two ends within 0.008 eV of this program's on average (1.0% of their mean size), and 0.04 eV at worst."], "outcome": "The top is a saddle that was converged on DFT's forces, with a negative curvature along its mode. DFT relaxations from its two sides gave the structures before and after it. Those could stop at 0.05 eV/Å, so either may be a shelf and no true minimum.", "top_above_the_reactants_eV": {"covered": {"rev-vdW-DF2": 0.97, "r²SCAN+rVV10": 1.06, "optB88-vdW": 1.04, "RPBE": 0.87, "range": "0.19 eV, 19% of their mean size (0.09 eV without RPBE)"}, "clean": {"rev-vdW-DF2": 1.34, "r²SCAN+rVV10": 1.56, "optB88-vdW": 1.34, "RPBE": 1.09}}, "rise_of_the_top_from_the_clean_face_eV": {"rev-vdW-DF2": 0.43, "r²SCAN+rVV10": 0.51, "optB88-vdW": 0.36, "RPBE": 0.14, "range": "0.37 eV, 103% of their mean size (0.15 eV without RPBE)", "signs": "agree"}, "rates": {"about": "By transition-state theory, at kT/h over the highest in free energy of the top and the two sides, with no tunnelling, diffusion or count of equivalent paths. Where two fragments meet, a constant is per site, and is to be multiplied by both coverages. The adsorbate's atoms vibrate harmonically on a rigid slab, with imaginary modes and those under 50 cm⁻¹ raised to that, which understates the entropy of what is loosely bound. They leave out the layer's own vibrations and the entropy of its arrangements. The products apart have no energy here, so no rise to them is counted.", "°C": [200, 300, 400], "forward": {"rev-vdW-DF2_zero_point_change_to_the_top_eV": -0.15, "rev-vdW-DF2_prefactor_over_the_top_at_300_°C_per_s": "5.6e+12", "log10_rate_constant_per_s": {"rev-vdW-DF2": [3.9, 5.5, 6.6], "r²SCAN+rVV10": [3.0, 4.7, 6.0], "optB88-vdW": [3.2, 4.9, 6.1], "RPBE": [5.0, 6.4, 7.4], "range": [2.0, 1.7, 1.4], "range_without_RPBE": [0.9, 0.8, 0.6]}}}, "in_rev-vdW-DF2": {"apart": {"Ir(EtCp)(chd)*": "no bond to the slab", "O*": "O to 3 Ir"}, "along_the_path": {"before": {"eV_against_the_top_on_the_structures_mesh": -0.81, "parting_C6–H8_Å": 1.1, "forming_H8–O32_Å": 2.31, "bonded": "O to 3 Ir"}, "top": {"eV_against_the_top_on_the_structures_mesh": 0.0, "parting_C6–H8_Å": 1.44, "forming_H8–O32_Å": 1.16, "bonded": "O to 3 Ir"}, "after": {"eV_against_the_top_on_the_structures_mesh": -1.16, "parting_C6–H8_Å": 3.86, "forming_H8–O32_Å": 0.98, "bonded": "O to 1 Ir"}}, "at_the_top": {"bonds_to_the_slab_Å": {"O32–Ir(s)": [2.08, 2.18, 2.35]}, "own_bonds_Å": {"C2–C6": 1.51, "Ir1–C9": 2.23, "C6–C9": 1.43, "Ir1–C10": 2.2, "C9–C10": 1.46, "Ir1–C12": 2.26, "C10–C12": 1.43, "Ir1–C14": 2.26, "C12–C14": 1.44, "Ir1–C16": 2.2, "C9–C16": 1.46, "C14–C16": 1.42, "Ir1–C18": 2.14, "Ir1–C20": 2.14, "C18–C20": 1.44, "Ir1–C22": 2.16, "C20–C22": 1.44, "C22–C24": 1.52, "C24–C27": 1.54, "Ir1–C30": 2.16, "C18–C30": 1.44, "C27–C30": 1.52, "H8–O32": 1.16}, "bader_charge_e": 0.03, "bader_charges_e": {"Ir1": 0.54, "C2": 0.03, "C6": -0.08, "C9": -0.06, "C10": -0.09, "C12": -0.07, "C14": -0.05, "C16": -0.1, "C18": -0.1, "C20": -0.1, "C22": -0.09, "C24": 0.06, "C27": 0.06, "C30": -0.09, "O32": -0.86}, "work_function_eV": {"the_layer_alone": 6.26, "with_it": 4.4}, "wavenumbers_cm-1": "1026i 16 24 28 43 49 53 62 111 113 139 143 170 216 235 266 291 318 325 370 384 393 426 442 456 513 522 556 568 613 633 658 788 804 822 826 832 844 853 862 870 877 893 898 905 933 983 992 995 1007 1023 1032 1042 1045 1051 1065 1097 1101 1128 1155 1167 1184 1225 1241 1246 1296 1300 1314 1339 1361 1368 1386 1399 1403 1414 1425 1439 1441 1450 1494 2903 2916 2920 2959 2981 2986 2998 3021 3052 3053 3086 3098 3131 3140 3153 3163", "to_the_nearest_spectators_Å": ["H13–O(l) 2.56", "C10–O(l) 2.78", "H15–O(l) 2.83"], "structure_Å": "Ir1 0.00 0.00 5.54; C2 -1.66 -3.35 4.07; H3 -1.92 -3.28 5.14; H4 -1.66 -4.41 3.80; H5 -2.45 -2.85 3.49; C6 -0.31 -2.73 3.81; H7 0.56 -3.28 4.18; H8 -0.12 -3.17 2.45; C9 -0.14 -1.32 3.74; C10 -1.18 -0.29 3.70; H11 -2.25 -0.49 3.69; C12 -0.56 0.98 3.58; H13 -1.07 1.94 3.47; C14 0.87 0.80 3.61; H15 1.61 1.58 3.52; C16 1.13 -0.60 3.75; H17 2.11 -1.06 3.76; C18 -0.66 1.08 7.26; H19 -1.13 2.06 7.14; C20 0.77 0.95 7.29; H21 1.43 1.81 7.20; C22 1.24 -0.41 7.26; H23 2.31 -0.55 7.08; C24 0.57 -1.48 8.10; H25 0.95 -1.41 9.14; H26 0.88 -2.47 7.73; C27 -0.96 -1.34 8.06; H28 -1.38 -1.21 9.07; H29 -1.42 -2.25 7.66; C30 -1.37 -0.16 7.19; H31 -2.44 -0.10 6.97; O32 -0.06 -3.74 1.44; Ir(s) -0.13 -5.51 -0.11; Ir(s) -1.55 -3.13 -0.02; Ir(s) 1.21 -3.14 -0.11; O(l) -1.60 3.11 1.26; O(l) -1.51 -1.49 1.21; O(l) 1.16 3.17 1.23"}}, "notes": ["Ir(EtCp)(chd)* is bound differently on the clean face (C to 1 Ir), so the two faces' values are of unlike states.", "Some of the clean face's values are from a cell of another width."], "doubts": ["Some of these results are doubtful; see the notes after them."], "notes_on_the_results": {"doubts": ["Ir(EtCp)(chd)* has no bond to the surface, but a Bader charge of +0.50 e in rev-vdW-DF2. The energy of such a transfer of charge depends on the cell's area, and these functionals tend to overstate it.", "In rev-vdW-DF2 1 of 5 starts of Ir(EtCp)(chd)* didn't stay as they were. The lowest of those became IrH(cyclo[CCHCH2CH2CHCH])(EtCp)*, 0.23 eV below the given state, which may be short-lived."]}, "run_times": ["a search for a fragment's layers with the learned potential PET-MAD (179 atoms): 2,130 s on 16 vCPUs (AMD EPYC).", "anneals by molecular dynamics, and relaxations with a learned potential, and not DFT (162 atoms): 146 s on one shared H100.", "relaxations with a learned potential, and not DFT (162 atoms): 1 s on one shared H100.", "rev-vdW-DF2 relaxation of a slab in our DFT code, 4 runs (162 atoms): 179 to 242 s each on 16 vCPUs (AMD EPYC).", "a run of our DFT code that needed more memory, 3 runs (162 to 194 atoms): 199 to 601 s each on 16 vCPUs (AMD EPYC, Intel Xeon).", "rev-vdW-DF2 single point on a slab in our DFT code, with a search for lower electronic states, 2 runs (162 atoms): 805 to 1,198 s each on 32 vCPUs (Intel Xeon).", "a search for a fragment's poses with the learned potential PET-MAD (181 atoms): 1,815 s on 16 vCPUs (AMD EPYC).", "a search for a step's saddles with the learned potential PET-MAD, 2 runs (182 to 194 atoms): 2,150 to 4,958 s each on 16 vCPUs (AMD EPYC, Intel Xeon).", "a search for a fragment's poses among spectators with the learned potential PET-MAD (193 atoms): 830 s on 16 vCPUs (Intel Xeon).", "rev-vdW-DF2 search for a saddle and its ends in our DFT code, with the learned potential PET-MAD choosing the steps (194 atoms): 6,657 s on 16 vCPUs (AMD EPYC).", "r²SCAN+rVV10 single point on a slab in our DFT code, with a search for lower electronic states, 2 runs (162 to 194 atoms): 1,574 to 6,281 s each on 16 vCPUs (Intel Xeon).", "optB88-vdW single point on a slab in our DFT code, with a search for lower electronic states, 2 runs (162 to 194 atoms): 344 to 762 s each on 16 vCPUs (Intel Xeon).", "RPBE single point on a slab in our DFT code, with a search for lower electronic states, 2 runs (162 to 194 atoms): 242 to 546 s each on 16 vCPUs (AMD EPYC, Intel Xeon).", "rev-vdW-DF2 single point on a slab in our DFT code, with a search for lower electronic states (162 atoms): 417 s on 16 vCPUs (Intel Xeon).", "a run of our DFT code that needed more memory (194 atoms): 1,116 s on 32 vCPUs (AMD EPYC).", "rev-vdW-DF2 single point on a slab in our DFT code, with a search for lower electronic states (194 atoms): 2,481 s on 60 vCPUs (Intel Xeon).", "rev-vdW-DF2 force constants of an adsorbate by finite differences in our DFT code, 6 runs (194 atoms): 2,636 to 8,082 s each on 16 vCPUs (AMD EPYC, Intel Xeon)."]}